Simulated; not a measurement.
{"formula": "Ca2ZnO3", "space_group": "Cmc2_1", "property": "Bader charges", "method": {"name": "r²SCAN, with Bader's analysis of the density", "program": "our DFT code", "known_error": "In our tests on over 100 crystals, our DFT code's and VASP's mean charges of an element differed by 0.01 e in the median, and by about 0.3 e at most, in perchlorates, where our DFT code's match a calculation with all the electrons."}, "notes": ["Sites are numbered by element in the order of the structure's list, and are given only where an element's atoms differ by 0.05 e or more.", "A Bader charge is not an oxidation state: in a salt it's usually smaller, and in an alloy it also counts how the atoms share the space.", "Our own script averages the atoms' charges, and gives any maximum of the density on a bond between two like atoms of a non-metal or metalloid to those atoms.", "The remaining notes are on the crystal's structure and ground state.", "The gap in r²SCAN is typically 20 to 30% too narrow, by our tests."], "values": {"mean_charges_e": {"Ca": 1.53, "Zn": 1.24, "O": -1.44}, "charges_of_unlike_sites_e": {"O1": -1.39, "O2": -1.46}, "mean_basin_volumes_Å3": {"Ca": 12.7, "Zn": 11.3, "O": 17.1}}, "structure": {"cell": {"a": 11.246, "b": 6.483, "c": 4.83}, "sites": [["Ca", "8b", 0.1601, 0.1772, 0], ["Zn", "4a", 0, 0.3382, 0.4701], ["O", "4a", 0, 0.3683, 0.051], ["O", "8b", 0.1536, 0.1766, 0.5095]], "relaxed_in": "r²SCAN", "starting_structure": "a calculated one from the Alexandria database"}, "ground_state": {"method": "r²SCAN", "program": "our DFT code", "energy_above_hull_meV_per_atom": 100, "magnetic_order": "none"}, "run_times": {"this_property": ["Our DFT code, r²SCAN single point with Bader charges (12 atoms, 252 k-points): 20 s on 4 vCPUs (AMD EPYC)."]}}